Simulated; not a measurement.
{"formula": "Ti6RhSb2", "space_group": "P-62m", "property": "plasma frequency and Fermi velocity", "method": {"name": "r²SCAN", "program": "The DFT code and BoltzTraP2 26.3.1", "known_error": "In our tests on 28 metals, its plasma frequencies missed the measured ones by 13% in the median and were mostly too high, most of all in the magnets Fe and FeSn, at 1.7 and 2.6 times the measured."}, "notes": ["BoltzTraP2 interpolated the bands from 120 irreducible k-points. The sums over the Fermi surface are at 300 K, without spin–orbit coupling. The plasma frequency is Drude's, unscreened. All electrons are taken to have one mean free path λ, which isn't calculated. Correlations that make electrons heavier are left out."], "structure": {"cell": {"a": 7.37, "c": 3.418}, "sites": [["Ti", "3f", 0.3993, 0, 0], ["Ti", "3g", 0.7506, 0, 0.5], ["Rh", "1a", 0, 0, 0], ["Sb", "2d", "1/3", "2/3", 0.5]], "relaxed_in": "r²SCAN", "starting_structure": "a calculated one from the Open Quantum Materials Database"}, "values": {"plasma_frequency_eV": 3.07, "rms_fermi_velocity_1e5_m_per_s": 3.0, "resistivity_times_mean_free_path_1e-16_ohm_m2": 16.0, "lowest_plasma_frequency_eV": 1.68, "highest_plasma_frequency_eV": 4.76, "resistivity_times_mean_free_path_along_best_axis_1e-16_ohm_m2": 6.91, "resistivity_times_mean_free_path_along_worst_axis_1e-16_ohm_m2": 47.1}, "ground_state": {"method": "r²SCAN", "program": "dft", "energy_above_hull_meV_per_atom": 50, "magnetic_order": "none"}, "notes_on_the_results": {"notes": ["The plasma frequency is 1.68 eV in the ab plane and 4.76 along c, with a root mean square of 3.07. On their own k-mesh, these sums have 0.72 states per eV and atom at the Fermi level.", "The resistivity times λ is 47.1 × 10⁻¹⁶ Ω m² in the ab plane and 6.91 along c, with a harmonic mean of 16.0."]}, "run_times": {"this_property": ["r²SCAN single point with band energies, 2 runs (9 atoms, 324 k-points): 22 s (bands at 64 k-points) and 28 s (bands at 120 k-points) on 4 vCPUs (AMD EPYC).", "r²SCAN single point with band energies (9 atoms, 324 k-points, bands at 320 k-points): 22 s on 16 vCPUs (AMD EPYC).", "BoltzTraP2, band interpolation and Boltzmann transport, 2 runs (9 atoms, 11 bands): 8 s (64 irreducible k-points) and 8 s (120 irreducible k-points) on 4 vCPUs (AMD EPYC).", "Together these used 10 vCPU-minutes."]}}